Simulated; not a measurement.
{"formula": "TaAu2Zn", "space_group": "P4/mmm", "property": "Mössbauer parameters", "of": {"nucleus": "197Au"}, "method": {"name": "r²SCAN", "program": "dft", "known_error": "Those of linear gold(I) were 11 to 38% too small, and those of square-planar gold(III) up to 1.9 mm/s off, most of all where the measured one is near zero."}, "notes": ["Spin–orbit coupling is left out, which can move the gradients at and beside Ta and Au. In our tests it moved some heavy elements' by next to nothing, and Bi's in Bi₂Se₃ by over half.", "The line was fitted to shifts from −1.47 to +2.45 mm/s, so one outside that range may be further off."], "values": {"sites": {"Au": {"isomer_shift_mm_per_s": null, "quadrupole_splitting_mm_per_s": -0.24, "Vzz_1e21_V_per_m2": -2.29, "asymmetry": 0, "Vzz_axis": "along c"}}}, "structure": {"cell": {"a": 2.955, "c": 7.548}, "sites": [["Ta", "1a", 0, 0, 0], ["Au", "2h", 0.5, 0.5, 0.2622], ["Zn", "1b", 0, 0, 0.5]], "relaxed_in": "r²SCAN", "starting_structure": "a calculated one from the Alexandria database"}, "ground_state": {"method": "r²SCAN", "program": "dft", "energy_above_hull_meV_per_atom": 58, "magnetic_order": "none"}, "notes_on_the_results": {"notes": ["The parameters are for atoms at rest. Velocities are for the γ ray of 77.3 keV. The splitting has the sign of eQVzz, for the ground level's tabulated quadrupole moment Q of +547 mb (Stone, IAEA, INDC(NDS)-0833, 2021).", "At Au the isomer shift comes out as +3.20 mm/s.", "By Löwdin's projections in the DFT code, Au's d orbitals hold 9.64 electrons, and dxy + dx²−y² − (dxz + dyz)/2 − dz² is +0.03, with z along the axis of Vzz. These counts move charge from anions to cations, so they compare only between sites with like neighbours, and to about 0.03 electron. A positive imbalance makes Vzz more positive, but uneven p orbitals, which aren't counted, often outweigh it.", "The isomer shift is against a source in Pt, from the density at the nucleus by a straight line that is fitted to the measured shifts of 12 sites. It misses those by nearly a fifth of their range, so the shift isn't given as a value."]}, "run_times": {"this_property": ["r²SCAN single point with electric field gradients (4 atoms, 15,680 k-points): 78 s on 4 vCPUs (Intel Xeon).", "r²SCAN single point with electric field gradients on a coarser k-mesh as a check (4 atoms, 6,174 k-points): 25 s on 4 vCPUs (Intel Xeon).", "r²SCAN single point (4 atoms, 3,072 k-points): 19 s on 4 vCPUs (AMD EPYC).", "Together these used 8.1 vCPU-minutes."]}}